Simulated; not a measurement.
{"formula": "HfOSe", "space_group": "P2_13", "property": "electronic permittivity and Born charges", "method": {"name": "HSE06 perturbation theory, with the ions held, on the structure from r²SCAN", "program": "dft", "known_error": "In our tests of HSE06 on 19 crystals without moments, the electronic permittivity was typically 2% from the measured one, and at worst 35% too low."}, "notes": ["The indices and the reflectance, at normal incidence, hold well below the gap and above the vibrations, and the polarisability is by Clausius and Mossotti's relation.", "Tensors have x along a and y in the plane of a and b, and a Born tensor is that of the atom at its site's listed position, with a row for each direction of the field.", "The structure's stability wasn't tested in HSE06.", "The values leave out spin–orbit coupling.", "The remaining notes are on the crystal's structure and ground state.", "The gap in r²SCAN is typically 20 to 30% too narrow, by our tests.", "With spin–orbit coupling a gap in r²SCAN is usually too narrow, so it needn't be nearer the real one than the gap without."], "values": {"electronic_permittivity": 7.16, "refractive_index": 2.67, "principal_refractive_indices": [2.675, 2.675, 2.675], "birefringence": 0.0, "reflectance_below_the_gap": 0.208, "electronic_polarisability_Å3_per_formula_unit": 7.85, "electronic_permittivity_tensor": [[7.16, 0, 0], [0, 7.16, 0], [0, 0, 7.16]], "born_charges_e": [{"site": "Hf", "mean": 5.11, "tensor": [[5.11, 0.01, -0.2], [-0.2, 5.11, 0.01], [0.01, -0.2, 5.11]]}, {"site": "O", "mean": -3.15, "tensor": [[-3.15, 0.65, 0.55], [0.55, -3.15, 0.65], [0.65, 0.55, -3.15]]}, {"site": "Se", "mean": -1.96, "tensor": [[-1.96, 0.18, -0.06], [-0.06, -1.96, 0.18], [0.18, -0.06, -1.96]]}]}, "structure": {"cell": {"a": 5.806}, "sites": [["Hf", "4a", 0.3269, 0.3269, 0.3269], ["O", "4a", 0.9002, 0.9002, 0.9002], ["Se", "4a", 0.5902, 0.5902, 0.5902]], "relaxed_in": "r²SCAN", "starting_structure": "a calculated one from the Alexandria database"}, "ground_state": {"method": "r²SCAN", "program": "dft", "energy_above_hull_meV_per_atom": 65, "magnetic_order": "none"}, "run_times": {"this_property": ["HSE06 single point (12 atoms, 3×3×3 k-mesh): 17 s on 16 vCPUs (Intel Xeon).", "HSE06 DFPT permittivity and Born charges with their ground state (12 atoms, 3×3×3 k-mesh, further k-points of its own for the field's response): 80 s on 16 vCPUs (Intel Xeon).", "Together these used 26 vCPU-minutes."]}}